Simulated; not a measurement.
{"formula": "MgMn3Pt12", "space_group": "P4/mmm", "property": "Bader charges", "method": {"name": "r²SCAN, with Bader's analysis of the density", "program": "our DFT code", "known_error": "In our tests on over 100 crystals, our DFT code's and VASP's mean charges of an element differed by 0.01 e in the median, and by about 0.3 e at most, in perchlorates, where our DFT code's match a calculation with all the electrons."}, "notes": ["Sites are numbered by element in the order of the structure's list, and are given only where an element's atoms differ by 0.05 e or more.", "A Bader charge is not an oxidation state: in a salt it's usually smaller, and in an alloy it also counts how the atoms share the space.", "Our own script averages the atoms' charges, and gives any maximum of the density on a bond between two like atoms of a non-metal or metalloid to those atoms.", "Electrons between the atoms, as in an electride, count as an atom's unless the density has a maximum there.", "The values leave out spin–orbit coupling.", "The remaining notes are on the crystal's structure and ground state.", "r²SCAN can give a metal moments that are too large, or that the real one lacks, and can choose the wrong order."], "values": {"mean_charges_e": {"Mg": 1.66, "Mn": 1.13, "Pt": -0.42}, "charges_of_unlike_sites_e": {"Pt1": -0.57, "Pt2": -0.38, "Pt3": -0.37, "Pt4": -0.46, "Pt5": -0.38}, "mean_basin_volumes_Å3": {"Mg": 4.9, "Mn": 9.5, "Pt": 17.2}}, "structure": {"cell": {"a": 3.911, "c": 15.679}, "sites": [["Mg", "1a", 0, 0, 0], ["Mn", "1b", 0, 0, 0.5], ["Mn", "2g", 0, 0, 0.2505], ["Pt", "1c", 0.5, 0.5, 0], ["Pt", "1d", 0.5, 0.5, 0.5], ["Pt", "2h", 0.5, 0.5, 0.2505], ["Pt", "4i", 0, 0.5, 0.1263], ["Pt", "4i", 0, 0.5, 0.3754]], "relaxed_in": "r²SCAN", "starting_structure": "a calculated one from the Alexandria database"}, "ground_state": {"method": "r²SCAN", "program": "our DFT code", "energy_above_hull_meV_per_atom": 0, "magnetic_order": "ferromagnetic"}, "run_times": {"this_property": ["Our DFT code, r²SCAN single point with Bader charges (16 atoms, 1,152 k-points, spin-polarised): 3.4 min on 16 vCPUs (Intel Xeon)."]}}